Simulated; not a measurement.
{"formula": "La6Se5", "space_group": "C2/m", "property": "relaxed structure and formation energy", "method": {"name": "r²SCAN+rVV10", "program": "dft"}, "notes": ["A learned potential took the relaxation's first steps, and DFT finished it. No distortion of lower symmetry was looked for, except any that an order of spins or orbitals brings, so the crystal may be unstable against one.", "The hull is built from a list of measured and predicted phases of these elements, in the same method. Most of those were relaxed by a learned potential and then loosely by DFT, which in a few left the potential's cell as it was.", "The states at the Fermi level are averaged over about 0.1 eV.", "A label such as La1 counts that element's sites, in the structure's order.", "The formation energy is relative to double hcp La and trigonal Se.", "Our list of phases has no other structure of this formula, so none was compared."], "structure": {"cell": {"a": 7.43, "b": 12.809, "c": 7.399, "beta": 109.49}, "sites": [["La", "4i", 0.2504, 0, 0.7545], ["La", "8j", 0.2498, 0.1677, 0.2492], ["Se", "2a", 0, 0, 0], ["Se", "4g", 0, 0.3316, 0], ["Se", "4h", 0, 0.1655, 0.5]], "relaxed_in": "r²SCAN+rVV10", "before_relaxation": {"source": "a calculated one from the Alexandria database", "space_group": "C2/m", "cell": {"a": 7.445, "b": 12.836, "c": 7.429, "beta": 109.46}, "sites": [["La", "4i", 0.2492, 0, 0.7547], ["La", "8j", 0.2495, 0.1679, 0.2493], ["Se", "2a", 0, 0, 0], ["Se", "4g", 0, 0.3317, 0], ["Se", "4h", 0, 0.1658, 0.5]]}}, "values": {"formation_energy_eV_per_atom": -2.019, "energy_above_hull_meV_per_atom": 48, "cohesive_energy_eV_per_atom": 5.55, "band_gap_eV": 0.0, "states_at_fermi_level_per_eV_per_atom": 0.61, "unenhanced_sommerfeld_coefficient_mJ_per_K2_per_mol_of_atoms": 1.43, "density_g_per_cm3": 6.14, "volume_Å3_per_atom": 30.17, "magnetic_order": "none", "dimensions_of_bonding": 3, "is_polar": false, "nearest_neighbours_Å": {"La–Se": 2.99}, "neighbours": {"La1": "5 Se (1 at 3.00, 2 at 3.02 and 2 at 3.03 Å) [LaSe₅ square pyramid]", "La2": "5 Se (1 at 2.99, 1 at 3.02 and 3 at 3.03 Å) [LaSe₅ square pyramid]", "Se1": "6 La (2 at 3.00 and 4 at 3.03 Å)", "Se2": "6 La (2 at 2.99 and 4 at 3.02 Å)", "Se3": "6 La at 3.03 Å"}, "lowest_mixture_of_other_formulas": [{"formula": "LaSe", "space_group": "Fm-3m", "share_of_atoms": 0.909, "formation_energy_eV_per_atom": -2.274, "structure_is_from": "the Materials Project"}, {"formula": "La", "share_of_atoms": 0.091}], "energy_above_that_mixture_meV_per_atom": 48}, "notes_on_the_results": {"notes": ["Through its 5 Se, each La shares edges with 8 La, and corners with 9 La (La–Se–La 90 to 180°).", "The relaxed crystal is itself among the listed phases, one from Alexandria.", "No lower state came from starting with parallel spins."], "on_the_method": {"known_error": "On compounds with a large volume per atom in our tests, it missed measured formation enthalpies by 0.06 eV per atom and volumes by 1.7% on average. Its competing phases and elements may have used any of our builds. Put on one zero, their energies agreed within 0.13 meV per atom in nine of ten, but about one magnetic run in fifty ended in another state."}}, "run_times": {"relaxation_and_ground_state": ["The learned potential PET-MAD, first guess at the structure, which DFT may not use (11 atoms): 8 s on 4 vCPUs (Intel Xeon).", "r²SCAN+rVV10 single point (11 atoms, 3×3×3 k-mesh, spin-polarised): 44 s on 4 vCPUs (AMD EPYC).", "r²SCAN+rVV10 single point, 4 runs (11 atoms): from 7 s (5×5×5 k-mesh, light settings) to 18 s (5×5×5 k-mesh, spin-polarised, light settings) on 16 vCPUs (AMD EPYC), summing to 55 s.", "r²SCAN+rVV10 relaxation (11 atoms, 5×5×5 k-mesh, 4 steps): 18 s on 16 vCPUs (AMD EPYC).", "r²SCAN+rVV10 single point with band energies (11 atoms, 135 k-points, bands at 211 k-points): 21 s on 16 vCPUs (AMD EPYC).", "Together these used 29 vCPU-minutes."]}}